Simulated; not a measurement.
{"formula": "Ti12RhIn3", "space_group": "P4/mmm", "property": "a calculation that gave no result", "of": {"calculation": "magnetocrystalline anisotropy", "settings": {"functional": "r2SCAN", "self-consistent": false}}, "method": {"name": "magnetocrystalline anisotropy, for the crystal as relaxed in r²SCAN", "program": "dft"}, "notes": ["The remaining notes are on the crystal's structure and ground state.", "r²SCAN can give a metal moments that are too large, or that the real one lacks, and can choose the wrong order."], "structure": {"cell": {"a": 4.335, "c": 15.267}, "sites": [["Ti", "1a", 0, 0, 0], ["Ti", "1b", 0, 0, 0.5], ["Ti", "2g", 0, 0, 0.2341], ["Ti", "4i", 0, 0.5, 0.1071], ["Ti", "4i", 0, 0.5, 0.3676], ["Rh", "1c", 0.5, 0.5, 0], ["In", "1d", 0.5, 0.5, 0.5], ["In", "2h", 0.5, 0.5, 0.2384]], "relaxed_in": "r²SCAN", "starting_structure": "a calculated one from the Alexandria database"}, "ground_state": {"method": "r²SCAN", "program": "dft", "energy_above_hull_meV_per_atom": 45, "magnetic_order": "ferromagnetic"}, "notes_on_the_results": {"notes": ["The anisotropy is not settled, since the spins' response to spin–orbit coupling could not be solved."]}, "run_times": {"this_calculation": ["r²SCAN single point with force-theorem magnetic anisotropy, stopped by an error (16 atoms, 144 k-points, spin-polarised): 76 s on 16 vCPUs (Intel Xeon)."]}}